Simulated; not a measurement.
{"formula": "KNa2BiCl6", "space_group": "R3", "property": "spin–orbit splittings at the band edges", "method": {"name": "r²SCAN with spin–orbit coupling", "program": "dft", "known_error": "In our tests on 11 semiconductors with no atom heavier than tellurium, r²SCAN's split-off energies were typically 5% under the measured ones (in Carrier and Wei, arXiv:cond-mat/0403409), while its gaps are usually too narrow, and its spin splittings have had only one test against measurement (Sakano et al., arXiv:1205.3005)."}, "notes": ["The bands, and so the gap, were made self-consistent with spin–orbit coupling, with no atom moved.", "Coordinates of k are in the reciprocal axes of the conventional cell.", "The remaining notes are on the crystal's structure and ground state.", "Without spin–orbit coupling, the gap in r²SCAN+rVV10 of a compound of Pb, Bi or Po can be far wider than the real one, as it is in PbTe and Bi₂Te₃.", "With spin–orbit coupling a gap in r²SCAN+rVV10 is usually too narrow, so it needn't be nearer the real one than the gap without."], "values": {"r²SCAN_gap_without_the_coupling_eV": 4.52, "r²SCAN_gap_with_the_coupling_eV": 3.45, "valence_top_at": "near k = (0.32, −0.29, 0.05)", "conduction_bottom_at": "near k = (0, 0, 0.75)", "valence_spin_splitting_meV": 19, "conduction_spin_splitting_meV": 41}, "structure": {"cell": {"a": 7.135, "c": 19.035}, "sites": [["K", "3a", 0, 0, 0], ["Na", "3a", 0, 0, 0.2017], ["Na", "3a", 0, 0, 0.7163], ["Bi", "3a", 0, 0, 0.5183], ["Cl", "9b", 0.0137, 0.3467, 0.7827], ["Cl", "9b", 0.0755, 0.718, 0.2772]], "relaxed_in": "r²SCAN+rVV10", "starting_structure": "a calculated one from the Alexandria database"}, "ground_state": {"method": "r²SCAN+rVV10", "program": "dft", "energy_above_hull_meV_per_atom": 23, "magnetic_order": "none"}, "notes_on_the_results": {"notes": ["Without the coupling, the conduction edge at the zone-boundary point k = (0, 0, 1.5) has three levels within 498 meV. With it, the second pair of levels there lies 1.71 eV higher than the first, and the third 2.11 eV higher. The closest fit to one threefold level has a split-off energy of 1.86 eV. That doesn't count as a value, since levels so far apart may be unrelated, and fit by chance.", "Without the coupling, the valence edge isn't a threefold level that lies clear of the other bands, so it gets no split-off energy.", "Spins at the valence edge: the band's two branches lie 19 meV apart. The edge is a valley away from the k-points at which time reversal makes them meet, so it has no linear coefficient.", "Spins at the conduction edge: the band's two branches lie 41 meV apart, with their spins along [0 0 1]. The edge is a valley away from the k-points at which time reversal makes them meet, so it has no linear coefficient. Of such points the band comes nearest to the edge at Γ, 22 meV higher, near which its branches part by 2αk, with α of 0.14 eV Å along [0 0 1] and 0.10 across it."]}, "run_times": {"this_property": ["r²SCAN single point, 2 runs (10 atoms): 5 s (50 k-points) and 9 s (162 k-points) on 4 vCPUs (AMD EPYC).", "r²SCAN single point with band energies, 2 runs (10 atoms, 50 k-points): 9 s (bands at 18 k-points) and 11 s (bands at 41 k-points) on 4 vCPUs (AMD EPYC).", "r²SCAN+SOC single point with band energies (10 atoms, 50 k-points, with a search for the band edges over many further k-points): 35 s on 16 vCPUs (Intel Xeon).", "Together these used 12 vCPU-minutes."]}}